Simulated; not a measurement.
{"formula": "Ag2MgGeS4", "space_group": "I-4", "property": "point defect", "of": {"defect": "Li on Mg's site"}, "method": {"name": "r²SCAN supercell at one k-point, searched from several starting structures in PBEsol, corrected for its size, and set against HSE06's band edges", "program": "VASP 6.6.1, with our DFT code for the band edges and the permittivity, and pydefect 0.10.1 for the correction", "known_error": "Twenty-four acceptors' levels were 0.26 eV from measured ones on average, and mostly too deep, and localised holes were up to 0.8 eV too deep; formation energies were 0.5 eV off for Schottky and Frenkel pairs, nearly all in halides, and a like calculation of neutral oxygen vacancies was 0.8 eV off."}, "notes": ["Charges from +3 to −1 were calculated, in a supercell of 48 atoms whose images lie 10.6 Å apart. There, at one mean-value k-point, away from Γ, VASP relaxed 16 defect structures with PBEsol, and then, with r²SCAN, the best at each charge that the defect held. A relaxation stops, often at its first step in the second functional, once it is predicted to gain under 4 meV more in the first or 8 meV in the second, and that gain is counted. One that runs out of steps may have up to 50 meV left. The size correction (after Kumagai and Oba) uses a static permittivity of 7.9 to 8.3 by axis.", "The remaining notes are on the crystal's structure and ground state.", "r²SCAN puts Cu's and Ag's filled d levels too high, so such a compound's gap is typically 0.6 to 1.1 eV too narrow, and can close."], "caution": "Some of these results are doubtful; see the notes after them.", "structure": {"cell": {"a": 5.754, "c": 10.812}, "sites": [["Ag", "2a", 0, 0, 0], ["Ag", "2c", 0, 0.5, 0.25], ["Mg", "2b", 0, 0, 0.5], ["Ge", "2d", 0, 0.5, 0.75], ["S", "8g", 0.217, 0.2689, 0.6314]], "relaxed_in": "r²SCAN", "starting_structure": "a calculated one, made by putting other elements into a structure from the Materials Project or the Crystallography Open Database and relaxing it with the learned potential PET-OMat"}, "values": {"host_band_gap_eV": 2.43, "stable_charges": [0, -1], "further_charges_may_be_stable": true, "transition_levels": [{"charges": "0/-1", "above_valence_band_eV": 0.51, "below_conduction_band_eV": 1.91}], "formation_energy_with_fermi_level_at_valence_band_top_eV": {"+1": 1.18, "0": 0.69, "-1": 1.2}, "formation_energy_with_fermi_level_in_mid_gap_eV": -0.01, "growth_for_these_energies": {"favours_the_defect": "most", "chemical_potentials_from_elements_at_0_K_eV": {"Li": -2.47, "Mg": -3.45}, "in_equilibrium_with": ["elemental S", "solid Ag₁₀Ge₃S₁₁ (structure by analogy)", "solid Ag₈GeS₆ from the Materials Project", "solid Mg₂GeS₄ from the Materials Project", "solid Li₄MgGe₂S₇ (structure by analogy)"]}, "unpaired_electrons": {"0": 1, "-1": 0}}, "ground_state": {"method": "r²SCAN", "program": "our DFT code", "energy_above_hull_meV_per_atom": 3, "magnetic_order": "none"}, "notes_on_the_results": {"notes": ["Aligned by the mean electrostatic potential, HSE06's valence-band top lies 0.50 eV below r²SCAN's, and its conduction-band bottom 0.19 eV above r²SCAN's, whose gap is 1.73 eV with the supercell's settings. Unless it is said below, a deep level stays put while those edges move, so its depth changes by that edge's shift.", "At the level (0/−1) the hole is localised on and around one Ag (one with 4 S neighbours), though it is at the point of spreading. Its energy is taken from the orbital that it empties, in the distorted cell with that orbital filled, since r²SCAN would spread it out, and moves with the valence-band top from r²SCAN to HSE06. In our tests holes that spread this far over their neighbours came out 0.2 to 0.3 eV too deep in a cell of the usual size. It isn't known whether the defect can turn positive, since no starting structure put a second hole into the first one's distortion.", "At a charge of −1, it has 4 S at 2.40 Å, where Mg had 4 S at 2.44 Å. At a charge of 0 the defect has the localised hole. 22% of its orbital is on one Ag, with 22% in all on two S and 7% on another Ag nearby. The first Ag's 4 bonds to S, of 2.55 to 2.62 Å, change by between −0.07 and +0.08 Å.", "At a charge of +1 it or the atoms near it can rearrange, but the best such structure that was found misses being stable by 0.49 eV where it comes nearest: it has 4 S at 2.32 to 2.55 Å, where Mg had 4 S at 2.44 Å, and lies 0.4 Å off the site, and one S atom has moved 1.4 Å off its site, and two S have formed a bond of 2.08 Å.", "These energies put the crystal 3 meV per atom above its competing phases of other formulas, which is within the functional's error, so it is taken as level with them, which narrows the chemical potentials' range or fixes them.", "The following capture's numbers are only for information, and aren't settled, since the carrier is loosely trapped, and in GaN such a one's emission came out 0.8 eV too low. At a charge of 0 the defect can capture an electron from the conduction-band bottom, which frees 1.91 eV. The atoms then move, by 2.0 amu^½ Å in mass-weighted distance, and give 0.21 eV to phonons, so the emission peaks at 1.71 eV. Of that relaxation, 0.09 eV is the correction for the cell's size, mostly for the ions' polarisation beyond it. The motion and its forces are only those within the cell. By the forces that set off that motion, the phonons' mean energy is 35 meV, and so the Huang–Rhys factor is 6.0. That makes the band 0.20 eV wide at half its height in the cold, and 0.26 eV at 300 K. The two states' parabolas cross 3.5 eV up, which is the classical barrier to capture without light. Any error in HSE06's gap passes into these energies.", "At a charge of 0 and −1 at least one starting structure didn't settle, or rearranged the whole cell, and is left out.", "With the Fermi level less than 1.23 eV below the conduction-band bottom its energy is below zero, so it would form until it had pushed the Fermi level back.", "Only the nearest neighbours are listed, so longer bonds may be left out. HSE06 often makes so wide a gap too narrow, by a few tenths of an eV or, in the widest, by over 2 eV, so levels may lie further from one edge or both than is given, and one just inside the true gap may be missed. The edges' error also passes into the formation energies of charged states, and of those with a shallow or localised carrier."]}, "run_times": {"this_property": ["Our DFT code, r²SCAN single point (8 atoms, 4×4×4 k-mesh): 7 s on 4 vCPUs (AMD EPYC).", "Our DFT code, HSE06 single point with band energies (8 atoms, 4×4×4 k-mesh, bands at 1 k-point): 36 s on 16 vCPUs (AMD EPYC).", "Our DFT code, r²SCAN single point with band energies (8 atoms, 5×5×5 k-mesh, bands at 4 k-points): 7 s on 4 vCPUs (AMD EPYC).", "Our DFT code, r²SCAN DFPT Γ-point phonons, permittivity and Born charges with their ground state (8 atoms, 75 k-points, further k-points of its own for the field's response): 33 s on 16 vCPUs (AMD EPYC).", "pydefect, finite-size charge corrections, 21 runs: 1 to 4 s each on 4 vCPUs (Intel Xeon), summing to 43 s.", "Its runs, timed or not, include those on the perfect crystal, and any on an element, but not those behind its hull of competing phases."]}}